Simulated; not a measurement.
{"formula": "MgIn2Sn6", "space_group": "C2/m", "property": "Bader charges", "method": {"name": "r²SCAN, with Bader's analysis of the density", "program": "our DFT code", "known_error": "In our tests on over 100 crystals, our DFT code's and VASP's mean charges of an element differed by 0.01 e in the median, and by about 0.3 e at most, in perchlorates, where our DFT code's match a calculation with all the electrons."}, "notes": ["Sites are numbered by element in the order of the structure's list, and are given only where an element's atoms differ by 0.05 e or more.", "A Bader charge is not an oxidation state: in a salt it's usually smaller, and in an alloy it also counts how the atoms share the space.", "Our own script averages the atoms' charges, and gives any maximum of the density on a bond between two like atoms of a non-metal or metalloid to those atoms.", "Electrons between the atoms, as in an electride, count as an atom's unless the density has a maximum there.", "The values leave out spin–orbit coupling."], "caution": "The crystal's structure or ground state is in some doubt; see the notes after the results.", "structure": {"cell": {"a": 13.286, "b": 9.466, "c": 4.75, "beta": 90.35}, "sites": [["Mg", "2a", 0, 0, 0], ["In", "4i", 0.3015, 0, 0.1782], ["Sn", "4i", 0.1862, 0, 0.6798], ["Sn", "8j", 0.0667, 0.2644, 0.7413]], "relaxed_in": "r²SCAN", "starting_structure": "a calculated one from the Alexandria database"}, "values": {"mean_charges_e": {"Mg": 1.53, "In": 0.24, "Sn": -0.34}, "charges_of_unlike_sites_e": {"Sn1": -0.41, "Sn2": -0.3}, "mean_basin_volumes_Å3": {"Mg": 8.5, "In": 31.2, "Sn": 38.0}}, "ground_state": {"method": "r²SCAN", "program": "our DFT code", "energy_above_hull_meV_per_atom": 68, "magnetic_order": "none"}, "notes_on_the_results": {"notes": ["The remaining notes are on the crystal's structure and ground state.", "The ground state's bands, in r²SCAN, touch or overlap only slightly, and that functional can close a real gap."]}, "run_times": {"this_property": ["Our DFT code, r²SCAN single point with Bader charges (9 atoms, 120 k-points): 21 s on 4 vCPUs (AMD EPYC)."]}}